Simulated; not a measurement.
{"formula": "Ba4BiAsO", "space_group": "I4mm", "property": "Bader charges", "method": {"name": "r²SCAN+rVV10, with Bader's analysis of the density", "program": "our DFT code", "known_error": "In our tests on over 100 crystals, our DFT code's and VASP's mean charges of an element differed by 0.01 e in the median, and by about 0.3 e at most, in perchlorates, where our DFT code's match a calculation with all the electrons."}, "notes": ["Sites are numbered by element in the order of the structure's list, and are given only where an element's atoms differ by 0.05 e or more.", "A Bader charge is not an oxidation state: in a salt it's usually smaller, and in an alloy it also counts how the atoms share the space.", "Our own script averages the atoms' charges, and gives any maximum of the density on a bond between two like atoms of a non-metal or metalloid to those atoms.", "The values leave out spin–orbit coupling.", "The remaining notes are on the crystal's structure and ground state.", "The ground state's two gaps alone don't show whether spin–orbit coupling has inverted the bands.", "Without spin–orbit coupling, the gap in r²SCAN+rVV10 of a compound of Pb, Bi or Po can be far wider than the real one, as it is in PbTe and Bi₂Te₃.", "With spin–orbit coupling a gap in r²SCAN+rVV10 is usually too narrow, unless the bands are inverted, so it needn't be nearer the real one than the gap without."], "values": {"mean_charges_e": {"Ba": 1.31, "Bi": -1.88, "As": -1.91, "O": -1.47}, "charges_of_unlike_sites_e": {"Ba1": 1.36, "Ba2": 1.29, "Ba3": 1.31}, "mean_basin_volumes_Å3": {"Ba": 29.7, "Bi": 61.0, "As": 49.1, "O": 16.7}}, "structure": {"cell": {"a": 5.169, "c": 18.385}, "sites": [["Ba", "2a", 0, 0, 0], ["Ba", "2a", 0, 0, 0.3566], ["Ba", "4b", 0, 0.5, 0.1608], ["Bi", "2a", 0, 0, 0.8048], ["As", "2a", 0, 0, 0.5341], ["O", "2a", 0, 0, 0.1395]], "relaxed_in": "r²SCAN+rVV10", "starting_structure": "a calculated one, made by putting other elements into a structure from the Materials Project or the Crystallography Open Database and relaxing it with the learned potential PET-OMat"}, "ground_state": {"method": "r²SCAN+rVV10", "program": "our DFT code", "energy_above_hull_meV_per_atom": 0, "magnetic_order": "none"}, "run_times": {"this_property": ["Our DFT code, r²SCAN+rVV10 single point with Bader charges (7 atoms, 147 k-points): 16 s on 4 vCPUs (AMD EPYC)."]}}